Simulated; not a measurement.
{"step": "Zn(C2H5)F* → ZnF* + C2H5*", "face": "Pt(111)", "about": "Part of a network of reactions for the thermal atomic layer deposition of Pt on itself. The slab was cut from the crystal at rev-vdW-DF2's lattice (a = 3.954 Å), and is 6.8 Å thick, with its lowest 50% of atoms held. In rev-vdW-DF2's tests of this slab with Cl, CO and an adatom, a finer k-mesh than the energies' moved an energy of adsorption by up to 0.02 eV (1.5%), a wider cell (where the site was the same) by 0.03 eV (1.7%), and more held layers by 0.04 eV (2.7%), where the percentages are of those energies' mean size.", "method": "Plane-wave PAW DFT in our DFT code. rev-vdW-DF2 made the structures and vibrations, from starts that learned potentials proposed, and r²SCAN+rVV10, optB88-vdW and RPBE are single points on those structures. optB88-vdW is close kin to rev-vdW-DF2, so their agreement shows little, and RPBE has no dispersion, so it binds large fragments too weakly. A star marks what is adsorbed. Each fragment is alone in its cell on a clean face, where a film that grows is crowded and rough. Energies are electronic, with no zero-point energy unless they say so. The slab is Pt76, with its lowest 38 atoms held, in a cell of 1.29 nm² by 25 Å, with a dipole correction. Its k-mesh is 2×2 shifted for structures and 3×3 shifted for energies, which are extrapolated from a Gaussian smearing of 0.2 eV. Each energy had a search for lower electronic states. rev-vdW-DF2's also tested for a magnet, and the other methods have spin only where it found one. Wavenumbers are with the slab held still, so by the reduced mass the stretch of a bond to one of its atoms is too low, by up to about half where that atom is much the lighter. Reactants and products are each at their lowest found, and apart, from runs that aren't among those timed here. Free molecules and solids were relaxed in rev-vdW-DF2 too, in cells and meshes of their own, and each method has one cutoff for them and the slab. Atoms count as bonded within 1.22 times the sum of their covalent radii plus 0.1 Å, and hollows of different stacking aren't told apart.", "search": "The learned potential PET-MAD began 18 scans and 40 guesses with the bonds half made, and refined the lowest, which it also tried at 24 other places. Another learned potential climbed from 32 copies of the lowest tops. DFT tried 3 of the lowest paths, and a lower one may exist. Moves between sites and conformers are taken to be faster than the step. One calculator jumped between all these structures, which is the likely cause of any warning on its trajectory's energy.", "known_errors": ["Against 15 barriers of small molecules on Ru, Rh, Ir and NiAl, derived from measurements (three are those of functionals that match molecular beams, one of them RPBE), the mean absolute error was 0.41 eV (46% of the mean size) in rev-vdW-DF2, 0.50 (55%) in r²SCAN+rVV10, 0.35 (39%) in optB88-vdW and 0.16 (18%) in RPBE. On average rev-vdW-DF2 put the 7 from the gas 0.56 eV (77%) too low, the 5 splittings on the surface 0.29 eV (31%) too low and the 3 recombinations 0.28 eV (22%) too high. In rev-vdW-DF2, 29 differences between them of over 0.2 eV (0.87 on average) were 58% off, and 86% had the right sign. So rev-vdW-DF2 missed our pass mark (0.2 eV and 25%, with differences under 50% off and 85% right in sign). RPBE met it. Trends between faces are barely tested. No measured case had a halogen, a precursor or a large ligand, or was on Mo or a silicide.", "In all 26 whole reactions that were checked against tabulated enthalpies (of metal halides, carbonyls and RuO₄), all four methods put the way from the gaseous precursor to the film too far uphill, by a mean 1.6 to 1.9 eV a molecule (47% to 57% of the mean size). Their spread doesn't show this error, and how it's shared among the steps is unknown.", "A random 162 steps were searched again on PET-MAD alone, about three times as hard and from another seed. In rev-vdW-DF2 its top was over 0.1 eV lower (about 14% of a typical barrier) in 24, and that much higher in 11. Only 10 of the lower ones were converged saddles that lead to the products, and those were at most 0.5 eV lower.", "As a test of the program alone, VASP made r²SCAN+rVV10 single points on the same structures for 1099 steps of smaller fragments without spin. Its barriers differed from our DFT code's by a mean 0.004 eV (0.6% of their mean size), and by at most 0.03."], "outcome": "The top is a saddle that was converged on DFT's forces, with a negative curvature along its mode. DFT relaxations from its two sides gave the structures before and after it. Those could stop at 0.05 eV/Å, so either may be a shelf and no true minimum. The saddle's mode hardly changes the reacting Zn–C distance, so it's mainly another motion, such as a turn, a slide or an approach to the slab.", "top_above_the_reactants_eV": {"rev-vdW-DF2": 0.18, "r²SCAN+rVV10": 0.21, "optB88-vdW": 0.19, "RPBE": 0.2, "range": "0.03 eV, 15% of their mean size (0.03 eV without RPBE)"}, "top_above_the_free_molecule_eV": {"rev-vdW-DF2": -0.97, "r²SCAN+rVV10": -1.38, "optB88-vdW": -1.04, "RPBE": 0.0, "range": "1.38 eV, 163% of their mean size (0.41 eV without RPBE)", "signs": "too near zero to tell"}, "reaction_energy_eV": {"rev-vdW-DF2": -1.18, "r²SCAN+rVV10": -1.24, "optB88-vdW": -1.14, "RPBE": -1.15, "range": "0.10 eV, 8% of their mean size (0.10 eV without RPBE)", "signs": "agree"}, "rates": {"about": "By transition-state theory, at kT/h over the highest in free energy of the top and the two sides, with no tunnelling, diffusion or count of equivalent paths. Where two fragments meet, a constant is per site, and is to be multiplied by both coverages. The adsorbate's atoms vibrate harmonically on a rigid slab, with imaginary modes and those under 50 cm⁻¹ raised to that, which understates the entropy of what is loosely bound.", "°C": [200, 300, 400], "forward": {"rev-vdW-DF2_zero_point_change_to_the_top_eV": -0.02, "rev-vdW-DF2_prefactor_over_the_top_at_300_°C_per_s": "4.5e+12", "log10_rate_constant_per_s": {"rev-vdW-DF2": [10.9, 11.2, 11.4], "r²SCAN+rVV10": [10.6, 11.0, 11.3], "optB88-vdW": [10.8, 11.1, 11.4], "RPBE": [10.7, 11.1, 11.3], "range": [0.3, 0.2, 0.1], "range_without_RPBE": [0.3, 0.2, 0.1]}}, "backward": {"rev-vdW-DF2_zero_point_change_to_the_top_eV": -0.04, "rev-vdW-DF2_prefactor_over_the_top_at_300_°C_per_s": "4.0e+12", "log10_rate_constant_per_s": {"rev-vdW-DF2": [-1.6, 0.9, 2.7], "r²SCAN+rVV10": [-2.4, 0.2, 2.1], "optB88-vdW": [-1.2, 1.2, 2.9], "RPBE": [-1.3, 1.1, 2.8], "range": [1.2, 1.0, 0.8], "range_without_RPBE": [1.2, 1.0, 0.8]}}, "from_the_gas": {"about": "Of an ideal gas that is trapped at every collision, and then either leaves or takes this step, on 15 sites a nm².", "collisions_per_site_and_s_at_10_Pa": [7600.0, 6900.0, 6400.0], "log10_chance_per_collision": {"rev-vdW-DF2": [0.0, 0.0, 0.0], "r²SCAN+rVV10": [0.0, 0.0, 0.0], "optB88-vdW": [0.0, 0.0, 0.0], "RPBE": [-3.9, -3.7, -3.6], "range": [3.9, 3.7, 3.6], "range_without_RPBE": [0.0, 0.0, 0.0]}}}, "in_rev-vdW-DF2": {"apart": {"Zn(C2H5)F*": "Zn to 2 Pt; F to 1 Pt", "ZnF*": "Zn to 3 Pt", "C2H5*": "C to 1 Pt"}, "along_the_path": {"before": {"eV_against_the_top_on_the_structures_mesh": -0.17, "parting_Zn1–C2_Å": 1.98, "bonded": "Zn to 2 Pt; F to 1 Pt"}, "top": {"eV_against_the_top_on_the_structures_mesh": 0.0, "parting_Zn1–C2_Å": 2.03, "bonded": "Zn to 3 Pt"}, "after": {"eV_against_the_top_on_the_structures_mesh": -1.34, "parting_Zn1–C2_Å": 3.56, "bonded": "Zn to 3 Pt; C to 1 Pt"}}, "at_the_top": {"bonds_to_the_slab_Å": {"Zn1–Pt(s)": [2.56, 2.7, 2.85]}, "own_bonds_Å": {"Zn1–C2": 2.03, "C2–H3": 1.1, "C2–H4": 1.1, "C2–C5": 1.51, "C5–H6": 1.11, "C5–H7": 1.11, "C5–H8": 1.1, "Zn1–F9": 1.82}, "bader_charge_e": 0.11, "bader_charges_e": {"Zn1": 0.89, "C2": -0.22, "H3": 0.03, "H4": 0.03, "C5": 0.03, "H6": 0.02, "H7": 0.01, "H8": 0.01, "F9": -0.68}, "work_function_eV": {"clean": 5.95, "with_it": 5.74}, "d_band_centre_of_the_bonded_atoms_when_clean_eV": -2.18, "largest_move_of_a_slab_atom_Å": 0.08, "wavenumbers_cm-1": "69i 32 47 59 72 83 108 124 203 222 411 538 600 854 911 987 1061 1181 1343 1394 1405 1417 2830 2917 2933 2995 3026", "structure_Å": "Zn1 0.00 0.00 2.15; C2 -0.40 1.76 3.09; H3 -1.16 2.38 2.61; H4 -0.85 1.26 3.97; C5 0.89 2.50 3.40; H6 0.68 3.35 4.07; H7 1.34 2.93 2.48; H8 1.65 1.87 3.87; F9 0.25 -1.71 2.73; Pt(s) -0.37 -1.58 0.00; Pt(s) -0.70 1.28 0.05; Pt(s) 1.89 0.13 0.02"}}, "notes": ["No barrier was sought between the gas and its adsorbed state."], "run_times": ["a search for a fragment's poses with the learned potential PET-MAD (85 atoms): 657 s on 16 vCPUs (AMD EPYC).", "a search for a step's saddles with the learned potential PET-MAD (85 atoms): 1,655 s on 16 vCPUs (Intel Xeon).", "rev-vdW-DF2 search for a saddle and its ends in our DFT code, with the learned potential PET-MAD choosing the steps, 2 runs (85 atoms): 1,231 to 1,779 s each on 16 vCPUs (AMD EPYC, Intel Xeon).", "rev-vdW-DF2 relaxation of a slab in our DFT code (76 atoms): 85 s on 16 vCPUs (Intel Xeon).", "rev-vdW-DF2 single point on a slab in our DFT code, with a search for lower electronic states, 3 runs (76 to 85 atoms): 26 to 709 s each on 16 vCPUs (AMD EPYC).", "r²SCAN+rVV10 single point on a slab in our DFT code, with a search for lower electronic states, 2 runs (76 to 85 atoms): 201 to 497 s each on 16 vCPUs (AMD EPYC, Intel Xeon).", "optB88-vdW single point on a slab in our DFT code, with a search for lower electronic states, 2 runs (76 to 85 atoms): 105 to 106 s each on 16 vCPUs (AMD EPYC).", "RPBE single point on a slab in our DFT code, with a search for lower electronic states, 2 runs (76 to 85 atoms): 67 to 88 s each on 16 vCPUs (AMD EPYC, Intel Xeon).", "searches for saddles and their ends with a learned potential, and not DFT (85 atoms): 36 s on one shared H100.", "rev-vdW-DF2 force constants of an adsorbate by finite differences in our DFT code, 2 runs (85 atoms): 1,004 to 1,183 s each on 16 vCPUs (AMD EPYC, Intel Xeon)."]}